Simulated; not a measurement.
{"formula": "Fe2MoAl", "space_group": "Fm-3m", "property": "orbital make-up of the electronic states", "method": {"name": "r²SCAN, with Löwdin's projections of the states", "program": "our DFT code", "known_error": "In our tests on 61 crystals, our DFT code and VASP agreed within 0.05 eV on a centre and 1 point on a share nine times in ten, but another choice of orbitals often changes a share by 10 to 60% of itself, and typically moves a centre by 0.1 eV, or by 0.3 for an early metal's d and 0.7 for a metal's p."}, "notes": ["Our DFT code projects the states on free atoms' orbitals, made orthogonal by Löwdin's method, and our own script averages over energy, so counts and shares are approximate.", "A shell's centre is the mean energy of the middle 80% of its filled states, over all its element's atoms, and its marks are the means around their 10% and 90% points. Its count includes its share of the bonds, so a formally empty shell has one too.", "Energies are from the Fermi level, and states are counted down to −12 eV, or −17 for Mo 4d and Al 3p. A shell may have gaps between its marks, so its centre is a mean and needn't be a level. Weight in a distant band can pull a mark far out, and the centre too.", "Densities of states are of both spins, and are converged to about 5%, except beside narrow peaks and in dips. Those at the Fermi level are averaged over about 0.1 eV, so beside a steep edge they take in its tail.", "The rest of the states lies in shells that aren't named, such as most elements' outer s, or in no orbital, as between the atoms. Most metals' empty p shells aren't projected on, so their neighbours' counts and shares take in part of that weight.", "The remaining notes are on the crystal's structure and ground state.", "r²SCAN puts the magnetic metals Cr, Fe and Co too low in energy beside many of their compounds, so one that has been made can seem unstable, most of all where that element is among its competing phases.", "r²SCAN can give a metal moments that are too large, or that the real one lacks, and can choose the wrong order."], "caution": "The crystal's structure or ground state is in some doubt; see the notes after the results.", "values": {"filled_shells": {"Fe 3d": {"electrons_per_atom": 6.8, "centre_eV": -2.57, "lower_mark_eV": -4.5, "upper_mark_eV": -0.9}, "Mo 4d": {"electrons_per_atom": 5.4, "centre_eV": -3.06, "lower_mark_eV": -5.4, "upper_mark_eV": -1.1}, "Al 3p": {"electrons_per_atom": 2.6, "centre_eV": -3.75, "lower_mark_eV": -6.1, "upper_mark_eV": -1.3}}, "states_at_the_fermi_level_per_eV_per_atom": 0.54, "mean_states_per_eV_per_atom_in_ranges_from_the_fermi_level": {"−1.5 to 0 eV": 0.78, "−0.3 to 0 eV": 0.58, "0 to 0.3 eV": 0.6, "0 to 1.5 eV": 0.73}, "shares_at_the_fermi_level_percent": {"Fe 3d": 57, "Mo 4d": 27, "Al 3p": 8, "the rest": 7}, "states_at_the_fermi_level_per_eV_per_atom_of_its_element": {"Fe 3d": 0.61, "Mo 4d": 0.59, "Al 3p": 0.18}}, "structure": {"cell": {"a": 5.921}, "sites": [["Fe", "8c", 0.25, 0.25, 0.25], ["Mo", "4a", 0, 0, 0], ["Al", "4b", 0.5, 0.5, 0.5]], "relaxed_in": "r²SCAN", "starting_structure": "a calculated one from the Materials Project"}, "ground_state": {"method": "r²SCAN", "program": "our DFT code", "energy_above_hull_meV_per_atom": 99, "magnetic_order": "antiferromagnetic"}, "notes_on_the_results": {"notes": ["Within 1.5 eV of the Fermi level the density of states, per eV and atom and averaged over about 0.1 eV, is highest (1.56) at the lower end of that range. Within 1.5 eV of the Fermi level it is lowest (0.34) at −0.50 eV.", "The remaining notes are on the crystal's structure and ground state.", "In its magnetic order, a distortion strains the crystal by up to 1.0%, which is averaged out in the structure that is given."]}, "run_times": {"this_property": ["Our DFT code, r²SCAN single point with density of states (8 atoms, 486 k-points, 2,816-point k-mesh for the density of states, spin-polarised): 26 s on 16 vCPUs (AMD EPYC)."]}}